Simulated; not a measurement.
{"formula": "ZrZn2", "space_group": "Fd-3m", "property": "sound speeds, the Debye temperature, and rough estimates of the thermal conductivity", "method": {"name": "Christoffel's equation for sound, starting from the crystal as relaxed in LAK", "program": "VASP 6.6.1", "run_in": "LAK", "by_quantity": ["Debye temperature, longitudinal speed of sound, transverse speed of sound: LAK, from the elastic constants"], "in_general": "The elastic constants, from strained cells in the ground state's own method, give the speeds and the Debye temperature. Cahill's model gives the conductivity of a glass, and Slack's formula a rough one for the crystal, with no scattering calculated and the anharmonicity guessed from Poisson's ratio. In our test on 51 measured crystals, with r²SCAN's elastic constants, Slack's was typically off by a factor of 2.6, either way. The ground state's own program gives the stresses. Our own scripts fit the elastic constants to them, and apply the published formulas."}, "values": {"longitudinal_sound_speed_of_a_polycrystal_in_km/s": 5.3, "shear_sound_speed_of_a_polycrystal_in_km/s": 3.17, "Debye_mean_of_the_sound_speeds_in_km/s": 3.51, "highest_sound_speed_in_any_direction_in_km/s": 5.35, "lowest_sound_speed_in_any_direction_in_km/s": 3.08, "acoustic_impedance_of_a_polycrystal_in_MRayl": 37.4, "Debye_temperature_from_the_elastic_constants_in_K": 403, "least_lattice_thermal_conductivity_at_300_K_by_Cahill's_model_in_W/(m_K)": 0.87, "lattice_thermal_conductivity_at_300_K_by_Slack's_formula_in_W/(m_K)": null}, "structure": {"origin_choice": 2, "cell": {"a": 7.477}, "sites": [["Zr", "8a", 0.125, 0.125, 0.125], ["Zn", "16d", 0.5, 0.5, 0.5]], "relaxed_in": "LAK", "starting_structure": "a measured one from the Crystallography Open Database"}, "notes_on_the_results": {"notes": ["Sound, from the elastic constants by VASP's LAK: in a polycrystal 5.30 km/s lengthwise and 3.17 in shear, from a bulk modulus of 104 GPa, a shear modulus of 71.1 GPa and a density of 7.05 g/cm³. Its acoustic impedance is 37.4 MRayl.", "The three waves' speeds in km/s are 5.23, 3.24 and 3.24 along a. Over all directions they range from 3.08 to 5.35.", "Debye temperature: 403 K, from a mean speed of 3.51 km/s, which is over the single crystal's directions and weights the slowest waves most.", "Cahill's model gives 0.87 W/(m K) at 300 K for the conductivity that its lattice would have as a glass, which is roughly the least that it could have.", "In LAK it is a metal, whose electrons carry and scatter heat, so Slack's estimate is left out."]}, "run_times": {"this_calculation": ["The learned potential PET-OMat, finite-difference Hessian to precondition DFT's relaxation, 3 runs (6 atoms): 1 to 10 s each on 4 vCPUs (AMD EPYC), summing to 19 s.", "VASP, LAK relaxation in a fixed cell for the elastic constants, 2 runs (6 atoms, 13×13×13 k-mesh, spin-polarised, 3 steps): 18 to 23 min each on 32 vCPUs.", "VASP, LAK relaxation in a fixed cell for the elastic constants (6 atoms, 13×13×13 k-mesh, spin-polarised, 1 step): 4.8 min on 16 vCPUs (Intel Xeon).", "Together these used 23 vCPU-hours."]}}